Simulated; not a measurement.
{"formula": "BaSrCa2Ag4", "space_group": "R-3m", "property": "optical response and colour of a metal", "method": {"name": "r²SCAN", "program": "dft", "known_error": "In our tests on 21 metals, its reflectance near 633 nm missed the measured one by 4 percentage points in the median, but by 19 to 28 in copper, TiN and AuAl₂, and in an earlier test by 38 in VN."}, "notes": ["The spectrum is that of independent particles, without local fields or spin–orbit coupling. The free electrons' damping isn't calculated, but taken as 0.1 eV. The transitions between bands are smeared by 0.1 eV, and their lifetimes, which would smooth peaks and dips, are left out.", "A reflectance is a flat surface's at normal incidence, and the colour is that of its mirror reflection in daylight. They and ε are means over polarisations. The film is free-standing and has that mean ε, and the sunlight is AM1.5G. The sphere is far smaller than the wavelength, and a value for a range is a mean over photon energy. The dip is the lowest clear local minimum from 390 to 750 nm, and its place is only rough.", "r²SCAN puts the filled d bands of Ag too high, so any transitions from them begin too low, in a true metal by some tenths of an eV.", "The lowest plasmon is taken as the first energy at which ε₁ rises through zero with an ε₂ under 2, or under 5 if that zero is sharp. The strongest peak of energy loss can lie far higher."], "structure": {"cell": {"a": 5.449, "c": 26.725}, "sites": [["Ba", "3a", 0, 0, 0], ["Sr", "3b", 0, 0, 0.5], ["Ca", "6c", 0, 0, 0.2482], ["Ag", "6c", 0, 0, 0.1275], ["Ag", "6c", 0, 0, 0.3786]], "relaxed_in": "r²SCAN", "starting_structure": "a calculated one from the Alexandria database"}, "values": {"unscreened_plasma_energy_of_free_electrons_eV": 4.16, "least_unscreened_plasma_energy_over_polarisations_eV": 4.06, "polarisation_of_plasmon_and_onset": "none, as they are those of the mean ε", "lowest_plasmon_eV": 7.03, "interband_onset_eV": null, "reflectance_percent": {"450 nm": 51, "550 nm": 45, "633 nm": 37, "650 nm": 37}, "permittivity_at_633_nm": {"ε1": 0.79, "ε2": 8.3}, "dip_in_reflectance": {"wavelength_nm": 640, "reflectance_percent": 37}, "interband_ε2": {"0.5 eV": 58, "0.75 eV": 20, "1 eV": 8.6, "1.25 eV": 5.6, "1.5 eV": 5.3, "2 eV": 8.7, "3 eV": 6.4, "5 eV": 3.4}, "colour_CIELAB": {"L*": 73, "a*": -5, "b*": -7, "C*": 9}, "sunlight_absorbed_by_an_opaque_piece_percent": 40, "daylight_through_a_10_nm_film_percent": 38, "width_of_hyperbolic_range_eV": 0.0, "absorption_of_a_small_sphere_in_water_um2_per_um3": {"400 to 700 nm": 29, "700 to 1350 nm": 13}, "mean_interband_ε2_from_800_to_2500_nm": 15}, "ground_state": {"method": "r²SCAN", "program": "dft", "energy_above_hull_meV_per_atom": 73, "magnetic_order": "none"}, "notes_on_the_results": {"notes": ["The free electrons' plasma energy is 4.16 eV (4.2 across c and 4.1 along c). The mean ε₁ first rises through zero at 1.89 eV, but with an ε₂ of 7.6 that is too damped to count as a plasmon. The lowest zero that is sharp, or has little loss, is the plasmon at 7.03 eV. By axis, the lowest plasmons are: 7.02 eV (a zero at 1.89 eV is too damped) across c and 7.05 eV (a zero at 1.90 eV is too damped) along c.", "Up to 8 eV, the mean ε₂ of the transitions between bands has local peaks of 12 at 2.3 eV, 3.4 at 4.6 eV and 2.9 at 7.7 eV. It is already over 1 at 0.3 eV, the lowest energy that is looked at, so no onset is given. A clear window, in which it stays under 1 just above the plasmon, is looked for only where the plasmon lies under 5 eV.", "Between 0.5 and 5 eV, a small sphere of it in water absorbs with its most prominent peak at 3.57 eV, where its cross-section for each volume is 101 μm² per μm³ and ε is −2.4 + 3.2i for the polarisation that absorbs most. The sphere's plasmon needs ε₁ near −3.5 and a small ε₂.", "From 5.21 eV to 5.51 eV, ε₁ is negative for one polarisation and positive for another, and that is the widest of several such stretches. But to count as hyperbolic it has to be larger in size than ε₂ in both, and no such range is 0.05 eV wide. Within that stretch it comes nearest at 5.44 eV, where ε is −0.13 + 2.9i across c and 0.12 + 3.0i along c."]}, "run_times": {"this_property": ["r²SCAN single point with independent-particle optics (8 atoms, 256 k-points, 142 bands, k·p interpolation between the k-points): 2.0 min on 4 vCPUs (Intel Xeon)."]}}